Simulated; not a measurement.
{"formula": "GaTaF6", "space_group": "Fm-3m", "property": "orbital make-up of the electronic states", "method": {"name": "r²SCAN, with Löwdin's projections of the states", "program": "our DFT code", "known_error": "In our tests on 61 crystals, our DFT code and VASP agreed within 0.05 eV on a centre and 1 point on a share nine times in ten, but another choice of orbitals often changes a share by 10 to 60% of itself, and typically moves a centre by 0.1 eV, or by 0.3 for an early metal's d and 0.7 for a metal's p."}, "notes": ["Our DFT code projects the states on free atoms' orbitals, made orthogonal by Löwdin's method, and our own script averages over energy, so counts and shares are approximate.", "A shell's centre is the mean energy of the middle 80% of its filled states, over all its element's atoms, and its marks are the means around their 10% and 90% points. Its count includes its share of the bonds, so a formally empty shell has one too.", "What a shell has below the lowest energy that is counted, as in the 2s bands of N, O and F, is left out, so its count can be short.", "Energies are from the valence-band top, and states are counted down to −12 eV, or −17 for Ga 4s. A shell may have gaps between its marks, so its centre is a mean and needn't be a level. Weight in a distant band can pull a mark far out, and the centre too.", "The shares of the highest filled and the lowest empty state are means over any states that are degenerate with them. Those within 0.3 eV can differ, since a flatter band nearby can outweigh that state.", "The rest of the states lies in shells that aren't named, such as most elements' outer s, or in no orbital, as between the atoms. Most metals' empty p shells aren't projected on, so their neighbours' counts and shares take in part of that weight.", "These states are calculated without spin–orbit coupling, which would split Ta 5d.", "The remaining notes are on the crystal's structure and ground state.", "The gap of a halide in r²SCAN is typically 25 to 35% too narrow, by our tests.", "With spin–orbit coupling a gap in r²SCAN is usually too narrow, so it needn't be nearer the real one than the gap without."], "values": {"filled_shells": {"Ga 4s": {"electrons_per_atom": 1.9, "centre_eV": -0.83, "lower_mark_eV": -5.0, "upper_mark_eV": -0.1}, "Ga 4p": {"electrons_per_atom": 0.3, "centre_eV": -4.44, "lower_mark_eV": -5.9, "upper_mark_eV": -3.3}, "Ta 5d": {"electrons_per_atom": 2.0, "centre_eV": -5.13, "lower_mark_eV": -6.0, "upper_mark_eV": -4.8}, "F 2p": {"electrons_per_atom": 5.5, "centre_eV": -3.75, "lower_mark_eV": -5.5, "upper_mark_eV": -2.7}}, "shares_within_0.3_eV_of_the_valence_band_top_percent": {"Ga 4s": 76, "F 2p": 20, "Ta 5d": 1, "the rest": 3}, "shares_within_0.3_eV_of_the_conduction_band_bottom_percent": {"Ta 5d": 71, "F 2p": 21, "Ga 4p": 3, "the rest": 5}, "shares_of_the_highest_filled_state_percent": {"Ga 4s": 74, "F 2p": 24, "the rest": 2}, "shares_of_the_lowest_empty_state_percent": {"Ta 5d": 65, "F 2p": 17, "Ga 4p": 13, "the rest": 5}}, "structure": {"cell": {"a": 9.056}, "sites": [["Ga", "4a", 0, 0, 0], ["Ta", "4b", 0.5, 0.5, 0.5], ["F", "24e", 0.2894, 0, 0]], "relaxed_in": "r²SCAN", "starting_structure": "a calculated one, made by putting other elements into a structure from the Materials Project or the Crystallography Open Database and relaxing it with the learned potential PET-OMat"}, "ground_state": {"method": "r²SCAN", "program": "our DFT code", "energy_above_hull_meV_per_atom": 50, "magnetic_order": "none"}, "run_times": {"this_property": ["Our DFT code, r²SCAN single point with density of states (8 atoms, 5×5×5 k-mesh, 11×11×11 k-mesh for the density of states): 6 s on 16 vCPUs (AMD EPYC)."]}}